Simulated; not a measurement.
{"formula": "Cs3Ca2At2Cl5", "space_group": "I4/mmm", "property": "refractive index and optical absorption", "method": {"name": "r²SCAN with spin–orbit coupling, by independent particles, with the shift that would give HSE06's gap without the coupling, and without excitons, local fields or phonons", "program": "dft", "known_error": "In our tests it missed 15 measured gaps of compounds of Tl, Pb or Bi by 0.4 eV on average, mostly too low, and eight refractive indices were 4% too high."}, "notes": ["Each transition is smeared by 0.1 eV, which limits how well an onset is placed.", "The onsets rest on HSE06's gap, which is too narrow in such halides, and leave out excitons, which lower a real edge and so take back part of that error. In our tests on five, that gap lay from 1.5 eV under the measured edge of absorption to 0.3 above it.", "The remaining notes are on the crystal's structure and ground state.", "Nearly all the compounds of At from which the hull is built are copies of like elements' compounds, so a missing competing phase is likelier than usual.", "Spin–orbit coupling, left out unless a result names it, is strong in At. In our r²SCAN tests it raised four astatides' formation energies by 0.2 eV per At atom, lowered KAtF₄'s by as much, and narrowed the astatides' gaps by up to 0.9 eV.", "The gap in r²SCAN+rVV10 is typically 20 to 30% too narrow, by our tests.", "With spin–orbit coupling a gap in r²SCAN+rVV10 is usually too narrow, so it needn't be nearer the real one than the gap without."], "values": {"refractive_index_at_long_wavelengths": 1.79, "electronic_permittivity": 3.2, "refractive_index_at_589_nm": 1.83, "refractive_index_at_589_nm_by_polarisation": {"across c": 1.82, "along c": 1.86}, "birefringence_at_long_wavelengths": 0.028, "birefringence_at_589_nm": 0.034, "abbe_number": 24, "onset_of_direct_absorption_at_1_per_μm_eV": 4.08, "onset_above_band_gap_eV": 0.08, "onset_of_direct_absorption_at_10_per_μm_eV": 4.74, "direct_absorption_at_589_nm_per_μm": 0, "efficiency_of_an_ideal_solar_cell_0.5_μm_thick_by_direct_absorption_percent": 0.0}, "structure": {"cell": {"a": 5.424, "c": 29.764}, "sites": [["Cs", "2a", 0, 0, 0], ["Cs", "4e", 0, 0, 0.1704], ["Ca", "4e", 0, 0, 0.4097], ["At", "4e", 0, 0, 0.3019], ["Cl", "2b", 0, 0, 0.5], ["Cl", "8g", 0, 0.5, 0.0875]], "relaxed_in": "r²SCAN+rVV10", "starting_structure": "a guess, made by putting other elements into another crystal's structure, with its cell estimated from like compounds, by learned potentials and a fit to DFT's volumes"}, "ground_state": {"method": "r²SCAN+rVV10", "program": "dft", "energy_above_hull_meV_per_atom": 0, "magnetic_order": "none"}, "notes_on_the_results": {"notes": ["Every transition is moved up by 0.31 eV, which without the coupling would make the least direct gap 4.80 eV, as in HSE06. The coupling narrows r²SCAN's least direct gap by 0.81 eV, to 3.69 eV, which the shift makes 3.99 eV. It narrows r²SCAN's band gap by 0.81 eV, and the same change turns the 4.80 eV in HSE06 into 3.99 eV.", "Some polarisation reaches 1 per μm at 4.04 eV, and at 4.20 eV all of them do, a spread of 0.16 eV. By axis, it is first reached at 4.04 eV across c and 4.20 eV along c.", "Up to 11 eV, the mean ε₂, smoothed by 0.1 eV, has peaks of 3.4 at 7.4 eV and 3.4 at 9.5 eV.", "Without the coupling, by the same functional and shift, absorption would reach 1 per μm at 4.83 eV, which is 0.03 eV above its band gap of 4.80 eV; the spread between polarisations would be 0.13 eV; the index at 589 nm would be 1.81; the Abbe number would be 28.8; a film's efficiency would be 0.0%."]}, "run_times": {"this_property": ["r²SCAN single point, 2 runs (12 atoms): 12 s (25 k-points) and 32 s (100 k-points) on 4 vCPUs (Intel Xeon).", "r²SCAN single point with band energies, 2 runs (12 atoms, 25 k-points): 15 s (bands at 3 k-points) and 38 s (bands at 29 k-points) on 4 vCPUs (Intel Xeon).", "HSE06 single point with band energies (12 atoms, 25 k-points, bands at 4 k-points): 25 s on 16 vCPUs (AMD EPYC).", "r²SCAN+SOC single point with band energies (12 atoms, 25 k-points, with a search for the band edges over many further k-points): 2.4 min on 16 vCPUs (Intel Xeon).", "r²SCAN+SOC single point with independent-particle optics (12 atoms, 49 k-points, 3,136-point k-mesh for the optics, 170 empty bands): 75 min on 32 vCPUs (Intel Xeon).", "r²SCAN single point with independent-particle optics (12 atoms, 49 k-points, 3,136-point k-mesh for the optics, 85 empty bands): 6.9 min on 16 vCPUs (Intel Xeon).", "r²SCAN single point with independent-particle optics (12 atoms, 49 k-points, 85 empty bands, k·p interpolation between the k-points): 10 min on 4 vCPUs (Intel Xeon).", "Together these used 44 vCPU-hours."]}}